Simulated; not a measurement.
{"series": "Ni(CH3N(CH2)CH2CH(CH3)O)(dmap)* → Ni(dmap)* + CH3N(CH2)CH2CH(CH3)O* (dmap is 1-dimethylamino-2-propoxide, C5H12NO), on the clean faces of conductors", "what_changes": "the face", "about": "These values are gathered from the members' own records, and the series may have further members that aren't given here. A pair of members is compared in the methods that have both. The methods disagree on it if two put it in opposite orders, each by more than any stated margin, and it's otherwise too close to tell if one is within that margin. Signs are counted likewise. A percentage is null where the mean size is within the margin. Agreement between methods doesn't show that they're right.", "quantities": [{"quantity": "the reaction's energy, in eV", "methods_and_checks": ["Plane-wave PAW DFT. rev-vdW-DF2 made the structures and vibrations, from starts that learned potentials proposed, and r²SCAN+rVV10, optB88-vdW and RPBE are single points on those structures. optB88-vdW is close kin to rev-vdW-DF2, so their agreement shows little, and RPBE has no dispersion, so it binds large fragments too weakly. A star marks what is adsorbed. Each fragment is alone in its cell on a clean face, where a film that grows is crowded and rough. Energies are electronic, with no zero-point energy unless they say so. Against 9 binding energies of H, O and small molecules on Ru, Rh and Ir, derived from measurements, the mean absolute error was 0.33 eV (29% of the mean size) in rev-vdW-DF2, 0.49 (43%) in r²SCAN+rVV10, 0.33 (29%) in optB88-vdW and 0.29 (25%) in RPBE. In rev-vdW-DF2, all of them were too strong. RPBE's error is mostly that of NH₃ and two alkanes, which it binds too weakly or not at all. In rev-vdW-DF2, 7 differences between them of over 0.2 eV (0.61 on average) were 25% off, and 100% had the right sign. So rev-vdW-DF2 missed our pass mark (0.2 eV and 25%, with differences under 50% off and 85% right in sign). Trends between faces are barely tested. No measured case had a halogen, a precursor or a large ligand, or was on Mo or a compound. In all 26 whole reactions that were checked against tabulated enthalpies (of metal halides, carbonyls and RuO₄), all four methods put the way from the gaseous precursor to the film too far uphill, by a mean 1.6 to 1.9 eV a molecule (47% to 57% of the mean size). Their spread doesn't show this error, and how it's shared among the steps is unknown."], "members": [{"member": "Ni(111)", "note": "Ni(CH3N(CH2)CH2CH(CH3)O)(dmap)* changes the cell's moment by -0.9 μB in rev-vdW-DF2, but by +1.1 in r²SCAN+rVV10, so their magnetic states may differ.", "rev-vdW-DF2": -0.05, "r²SCAN+rVV10": -0.04, "optB88-vdW": -0.06, "RPBE": -0.49}, {"member": "δ-Ni₂Si(100)", "rev-vdW-DF2": -0.85, "r²SCAN+rVV10": -0.76, "optB88-vdW": -0.97, "RPBE": -1.38}], "agreement": {"margin": 0.05, "all methods but RPBE": {"on_each_member's_sign": {"agree": 1, "disagree": 0, "too_close_to_tell": 1}, "on_each_pair's_order": {"agree": 1, "disagree": 0}}, "all methods": {"on_each_member's_sign": {"agree": 1, "disagree": 0, "too_close_to_tell": 1}, "on_each_pair's_order": {"agree": 1, "disagree": 0}}, "r²SCAN+rVV10 against rev-vdW-DF2": {"on_each_member's_sign": {"agree": 1, "disagree": 0, "too_close_to_tell": 1}, "on_each_pair's_order": {"agree": 1, "disagree": 0}, "mean_difference": 0.05, "mean_absolute_difference_as_percent_of_the_mean_size": 11.1, "mean_absolute_difference_in_changes_between_members_as_percent_of_their_mean_size": 10.0}, "optB88-vdW against rev-vdW-DF2": {"on_each_member's_sign": {"agree": 1, "disagree": 0, "too_close_to_tell": 1}, "on_each_pair's_order": {"agree": 1, "disagree": 0}, "mean_difference": -0.065, "mean_absolute_difference_as_percent_of_the_mean_size": 14.4, "mean_absolute_difference_in_changes_between_members_as_percent_of_their_mean_size": 13.8}, "RPBE against rev-vdW-DF2": {"on_each_member's_sign": {"agree": 1, "disagree": 0, "too_close_to_tell": 1}, "on_each_pair's_order": {"agree": 1, "disagree": 0}, "mean_difference": -0.485, "mean_absolute_difference_as_percent_of_the_mean_size": 107.8, "mean_absolute_difference_in_changes_between_members_as_percent_of_their_mean_size": 11.2}}}, {"quantity": "the barrier, as the rise from the reactants to the highest of them, the top and the products, in eV", "methods_and_checks": ["Plane-wave PAW DFT. rev-vdW-DF2 made the structures and vibrations, from starts that learned potentials proposed, and r²SCAN+rVV10, optB88-vdW and RPBE are single points on those structures. optB88-vdW is close kin to rev-vdW-DF2, so their agreement shows little, and RPBE has no dispersion, so it binds large fragments too weakly. A star marks what is adsorbed. Each fragment is alone in its cell on a clean face, where a film that grows is crowded and rough. Energies are electronic, with no zero-point energy unless they say so. Against 15 barriers of small molecules on Ru, Rh, Ir and NiAl, derived from measurements (three are those of functionals that match molecular beams, one of them RPBE), the mean absolute error was 0.41 eV (46% of the mean size) in rev-vdW-DF2, 0.50 (55%) in r²SCAN+rVV10, 0.35 (39%) in optB88-vdW and 0.16 (18%) in RPBE. On average rev-vdW-DF2 put the 7 from the gas 0.56 eV (77%) too low, the 5 splittings on the surface 0.29 eV (31%) too low and the 3 recombinations 0.28 eV (22%) too high. In rev-vdW-DF2, 29 differences between them of over 0.2 eV (0.87 on average) were 58% off, and 86% had the right sign. So rev-vdW-DF2 missed our pass mark (0.2 eV and 25%, with differences under 50% off and 85% right in sign). RPBE met it. Trends between faces are barely tested. No measured case had a halogen, a precursor or a large ligand, or was on Mo or a silicide. In all 26 whole reactions that were checked against tabulated enthalpies (of metal halides, carbonyls and RuO₄), all four methods put the way from the gaseous precursor to the film too far uphill, by a mean 1.6 to 1.9 eV a molecule (47% to 57% of the mean size). Their spread doesn't show this error, and how it's shared among the steps is unknown."], "members": [{"member": "Ni(111)", "note": "Ni(CH3N(CH2)CH2CH(CH3)O)(dmap)* changes the cell's moment by -0.9 μB in rev-vdW-DF2, but by +1.1 in r²SCAN+rVV10, so their magnetic states may differ. ", "rev-vdW-DF2": 0.74, "r²SCAN+rVV10": 0.66, "optB88-vdW": 0.74, "RPBE": 0.65}, {"member": "δ-Ni₂Si(100)", "note": "On a rigid slab the saddle has no imaginary mode, so its lowest one is left out of the rates.", "rev-vdW-DF2": 0.75, "r²SCAN+rVV10": 0.89, "optB88-vdW": 0.71, "RPBE": 0.45}], "agreement": {"margin": 0.05, "all methods but RPBE": {"on_each_member's_sign": {"agree": 2, "disagree": 0}, "on_each_pair's_order": {"agree": 0, "disagree": 0, "too_close_to_tell": 1}}, "all methods": {"on_each_member's_sign": {"agree": 2, "disagree": 0}, "on_each_pair's_order": {"agree": 0, "disagree": 1}}, "r²SCAN+rVV10 against rev-vdW-DF2": {"on_each_member's_sign": {"agree": 2, "disagree": 0}, "on_each_pair's_order": {"agree": 0, "disagree": 0, "too_close_to_tell": 1}, "mean_difference": 0.03, "mean_absolute_difference_as_percent_of_the_mean_size": 14.8, "mean_absolute_difference_in_changes_between_members_as_percent_of_their_mean_size": null}, "optB88-vdW against rev-vdW-DF2": {"on_each_member's_sign": {"agree": 2, "disagree": 0}, "on_each_pair's_order": {"agree": 0, "disagree": 0, "too_close_to_tell": 1}, "mean_difference": -0.02, "mean_absolute_difference_as_percent_of_the_mean_size": 2.7, "mean_absolute_difference_in_changes_between_members_as_percent_of_their_mean_size": null}, "RPBE against rev-vdW-DF2": {"on_each_member's_sign": {"agree": 2, "disagree": 0}, "on_each_pair's_order": {"agree": 0, "disagree": 0, "too_close_to_tell": 1}, "mean_difference": -0.195, "mean_absolute_difference_as_percent_of_the_mean_size": 26.2, "mean_absolute_difference_in_changes_between_members_as_percent_of_their_mean_size": null}}}]}